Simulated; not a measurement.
{"formula": "BaCeCuSe2S", "space_group": "Cmcm", "property": "band gap", "method": {"name": "HSE06, without phonons or spin–orbit coupling", "program": "dft", "known_error": "We have no test on such magnets, and in our tests on 44 magnetic insulators of 3d metals HSE06 missed the measured gap by 0.7 eV on average."}, "notes": ["Whether the gap is direct is judged in the zone of the magnetic cell, which is twice as large as the crystal's primitive cell and folds its bands.", "The remaining notes are on the crystal's structure and ground state.", "r²SCAN leaves the 4f electron of trivalent Ce at the Fermi level, which can make an insulator a metal. A partly filled 4f shell has several states in r²SCAN, and a calculation can end in one that is up to 0.1 eV per atom above the lowest.", "r²SCAN+rVV10 can choose the wrong magnetic order, or give one to a crystal that really has none."], "structure": {"cell": {"a": 4.198, "b": 13.764, "c": 10.711}, "sites": [["Ba", "4c", 0, 0.2651, 0.25], ["Ce", "4a", 0, 0, 0], ["Cu", "4c", 0, 0.5312, 0.25], ["Se", "8f", 0, 0.3586, 0.569], ["S", "4c", 0, 0.9386, 0.25]], "relaxed_in": "r²SCAN+rVV10", "starting_structure": "a calculated one from the Open Quantum Materials Database"}, "values": {"band_gap_eV": 1.98, "gap_type": "indirect", "least_direct_gap_eV": 2.31}, "ground_state": {"method": "r²SCAN+rVV10", "program": "dft", "energy_above_hull_meV_per_atom": 0, "band_gap_eV": 0.27, "magnetic_order": "antiferromagnetic"}, "run_times": {"this_property": ["HSE06 single point with band energies (24 atoms, 12 k-points, bands at 6 k-points, spin-polarised): 21 min on 32 vCPUs (Intel Xeon)."]}}